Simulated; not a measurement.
{"formula": "K3Gd3P4S16", "space_group": "C2/c", "property": "relaxed structure and formation energy", "method": {"name": "r²SCAN+rVV10", "program": "dft"}, "notes": ["A learned potential took the relaxation's first steps, and DFT finished it. No distortion of lower symmetry was looked for, except any that an order of spins or orbitals brings, so the crystal may be unstable against one.", "The hull is built from a list of measured and predicted phases of these elements, in the same method. Most of those were relaxed by a learned potential and then loosely by DFT, which in a few left the potential's cell as it was.", "A label such as K1 counts that element's sites, in the structure's order.", "Our list of phases has no other structure of this formula, so none was compared.", "The gap in r²SCAN+rVV10 is typically 20 to 30% too narrow, by our tests.", "r²SCAN+rVV10 can choose the wrong magnetic order, or give one to a crystal that really has none."], "caution": "Some of these results are doubtful; see the notes after them.", "structure": {"cell": {"a": 15.991, "b": 11.561, "c": 14.473, "beta": 90.6}, "sites": [["K", "4a", 0, 0, 0], ["K", "8f", 0.2091, 0.1789, 0.338], ["Gd", "4e", 0, 0.7504, 0.25], ["Gd", "8f", 0.1301, 0.3823, 0.0124], ["P", "8f", 0.0817, 0.3164, 0.5228], ["P", "8f", 0.185, 0.1463, 0.8605], ["S", "8f", 0.0068, 0.2626, 0.4161], ["S", "8f", 0.0194, 0.4362, 0.6045], ["S", "8f", 0.0915, 0.0484, 0.8056], ["S", "8f", 0.1113, 0.1826, 0.6071], ["S", "8f", 0.1584, 0.3169, 0.8272], ["S", "8f", 0.1853, 0.3956, 0.4729], ["S", "8f", 0.1863, 0.1329, 0.0015], ["S", "8f", 0.2012, 0.3985, 0.189]], "relaxed_in": "r²SCAN+rVV10", "before_relaxation": {"source": "a calculated one from the Materials Project", "space_group": "C2/c", "cell": {"a": 16.231, "b": 11.795, "c": 14.747, "beta": 90.95}, "sites": [["K", "4a", 0, 0, 0], ["K", "8f", 0.2078, 0.1797, 0.3369], ["Gd", "4e", 0, 0.7508, 0.25], ["Gd", "8f", 0.1304, 0.384, 0.0118], ["P", "8f", 0.0807, 0.318, 0.5234], ["P", "8f", 0.1852, 0.1465, 0.8614], ["S", "8f", 0.0053, 0.2648, 0.4187], ["S", "8f", 0.0194, 0.4352, 0.6042], ["S", "8f", 0.0915, 0.0524, 0.8054], ["S", "8f", 0.1105, 0.1865, 0.6074], ["S", "8f", 0.1578, 0.3143, 0.8289], ["S", "8f", 0.1837, 0.3956, 0.4743], ["S", "8f", 0.1871, 0.1344, 0.0004], ["S", "8f", 0.2018, 0.3963, 0.187]]}}, "values": {"formation_energy_eV_per_atom": -1.256, "energy_above_hull_meV_per_atom": 0, "cohesive_energy_eV_per_atom": 4.3, "band_gap_eV": 2.6, "gap_is_direct": false, "least_direct_gap_eV": 2.66, "density_g_per_cm3": 3.04, "volume_Å3_per_atom": 25.72, "magnetic_order": "ferromagnetic", "kind_of_order_is_decided_in_this_method": false, "net_moment_μB_per_formula_unit": 21.0, "dimensions_of_bonding": 3, "is_polar": false, "nearest_neighbours_Å": {"P–S": 2.02, "Gd–S": 2.78, "K–S": 3.16}, "neighbours": {"K1": "8 S at 3.16 to 3.35 Å [KS₈ cube]", "K2": "8 S at 3.20 to 3.57 Å [2 more S at 4.21 to 4.33 Å]", "Gd1 and Gd2": "8 S at 2.78 to 3.06 Å", "P1 and P2": "4 S at 2.02 to 2.08 Å", "S1, S3, S4, S6 and S8": "1 P at 2.02 to 2.04 Å, 1 Gd at 2.78 to 2.86 Å and 2 K at 3.16 to 3.57 Å", "S2": "1 P at 2.08 Å and 3 Gd (1 at 2.98, 1 at 3.03 and 1 at 3.06 Å)", "S5 and S7": "1 P at 2.05 to 2.07 Å, 2 Gd at 2.83 to 3.02 Å and 1 K at 3.21 to 3.35 Å"}, "shortest_distances_of_other_pairs_Å": {"K–P": 3.73}, "lowest_mixture_of_other_formulas": [{"formula": "KGdP2S7", "space_group": "P2_1/c", "share_of_atoms": 0.635, "formation_energy_eV_per_atom": -1.065, "structure_is_by_analogy": true}, {"formula": "K3GdP2S8", "space_group": "P2_1", "share_of_atoms": 0.269, "formation_energy_eV_per_atom": -1.245, "structure_is_by_analogy": true}, {"formula": "Gd2S3", "space_group": "Pnma", "share_of_atoms": 0.096, "formation_energy_eV_per_atom": -2.392, "structure_is_from": "the Materials Project"}], "energy_above_that_mixture_meV_per_atom": -15}, "notes_on_the_results": {"notes": ["The lowest orders that were compared lie within 1 meV per magnetic atom of each other, so in this method the crystal would order only below about 10 K, if at all, unless other pairs of spins couple more strongly.", "Through its 8 S, Gd1 shares edges with 2 Gd and 4 P, and corners with 2 Gd. Through its 8 S, Gd2 shares edges with 3 Gd and 4 P, and a corner with 1 Gd. Through its 4 S, each P shares edges with 3 Gd. That count leaves out K.", "The formation energy is relative to bcc K, ferromagnetic hcp Gd, black P (measured enthalpies usually start from red P or else from white P, which lies higher) and orthorhombic S₈.", "The relaxed crystal is itself among the listed phases, one from the Materials Project, and the Materials Project or the COD lists a sample in its space group.", "The magnetic order is undecided, since the lowest states are too close to rank with confidence.", "The band gap runs from the top of the valence bands at a point near k = (0.29, 0.17, 0.21) in the majority spin to the bottom of the conduction bands at a point near k = (0, 0.33, 0) in the other. At their nearest, the two edges' k-points lie 0.17 Å⁻¹ apart. The least direct gap within one spin lies at Γ. Here k is in the reciprocal axes of the conventional cell."], "on_the_method": {"known_error": "On compounds with a large volume per atom in our tests, it missed measured formation enthalpies by 0.06 eV per atom and volumes by 1.7% on average. Its competing phases and elements may have used any of our builds. Put on one zero, their energies agreed within 0.13 meV per atom in nine of ten, but about one magnetic run in fifty ended in another state."}}, "run_times": {"relaxation_and_ground_state": ["The learned potential PET-OMat, first guess at the structure, which DFT may not use (52 atoms): 18 s on 4 vCPUs (AMD EPYC).", "r²SCAN+rVV10 single point, 19 runs (spin-polarised): from 14 s (52 atoms, 8 k-points, light settings) to 87 s (52 atoms, 32 k-points) on 16 vCPUs (AMD EPYC), summing to 10 min.", "r²SCAN+rVV10 relaxation (52 atoms, 9 k-points, spin-polarised, 7 steps): 57 s on 16 vCPUs (AMD EPYC).", "r²SCAN+rVV10 single point with band energies, 2 runs (52 atoms, 32 k-points, spin-polarised): 1.9 min (bands at 42 k-points) and 2.0 min (bands at 49 k-points) on 16 vCPUs (AMD EPYC).", "Together these used 4.1 vCPU-hours."]}}